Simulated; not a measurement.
{"formula": "Ag3PSe4", "space_group": "P-43n", "property": "effective masses", "method": {"name": "r²SCAN without spin–orbit coupling or phonons, as the bare bands' conductivity masses, averaged over each edge's carriers at 300 K", "program": "The DFT code and BoltzTraP2 26.3.1"}, "notes": ["The distance to the next band is the least at one k-point, among the states within 0.1 eV of the edge.", "Spin–orbit coupling splits a degenerate valence top, and in our tests on nine cubic crystals made the holes' density-of-states mass 1.8 times lighter.", "The remaining notes are on the crystal's structure and ground state.", "r²SCAN puts Cu's and Ag's filled d levels too high, so such a compound's gap is typically 0.6 to 1.1 eV too narrow, and can close."], "caution": "Some of these results are doubtful; see the notes after them.", "values": {"electron_mass_mₑ": 0.17, "electron_density_of_states_mass_mₑ": 0.16, "effective_density_of_conduction_states_at_300_K_per_cm3": 1.6e+18, "conduction_bottom_at": "Γ", "distance_to_the_next_conduction_band_eV": 0.36, "hole_mass_mₑ": 0.67, "hole_density_of_states_mass_mₑ": 1.3, "effective_density_of_valence_states_at_300_K_per_cm3": 3.7e+19, "valence_top_at": "Γ", "distance_to_the_next_valence_band_eV": 0.0}, "structure": {"cell": {"a": 7.259}, "sites": [["Ag", "6c", 0.25, 0.5, 0], ["P", "2a", 0, 0, 0], ["Se", "8e", 0.1773, 0.1773, 0.1773]], "relaxed_in": "r²SCAN", "starting_structure": "a calculated one from the Open Quantum Materials Database"}, "ground_state": {"method": "r²SCAN", "program": "dft", "energy_above_hull_meV_per_atom": 31, "magnetic_order": "none"}, "notes_on_the_results": {"notes": ["Three bands meet at the valence top.", "The gap of these bands, 0.41 eV, is well under HSE06's with spin–orbit coupling, 0.90, so a light band's mass is probably too light.", "The remaining notes are on the crystal's structure and ground state.", "Another structure of this formula, one from the Materials Project in space group Pmn2_1, lies 28 meV per atom below the crystal."], "on_the_method": {"known_error": "These bands' gap is far from HSE06's, which our tests don't cover, and a light band's mass can then be off by a factor of two or more."}}, "run_times": {"this_property": ["r²SCAN single point with band energies, 2 runs (16 atoms, 54 k-points): 26 s (bands at 14 k-points) and 36 s (bands at 24 k-points) on 4 vCPUs (AMD EPYC).", "r²SCAN single point with band energies, 4 runs (16 atoms, 54 k-points): from 21 s (bands at 67 k-points) to 71 s (bands at 320 k-points) on 16 vCPUs (AMD EPYC), summing to 3.0 min.", "BoltzTraP2, band interpolation and Boltzmann transport (16 atoms, 5 bands, 222 irreducible k-points): 4 s on 4 vCPUs (AMD EPYC).", "Together these used 53 vCPU-minutes."]}}